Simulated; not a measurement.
{"material": "amorphous Al₀.₈Ge₀.₂O₁.₆ on Ge", "family": "amorphous insulators on silicon, germanium and other cubic channels", "design": {"channel": "Ge", "host": "Al", "guest": "Ge", "share": 0.2, "nitrogen": 0}, "what": "one cell of amorphous Al₀.₈Ge₀.₂O₁.₆", "formula": "Al36Ge9O72", "method": "Quenched from the melt with the learned potential PET-MAD, which also gave the vibrations, and relaxed with its cell in r²SCAN (our DFT code). The gap with vibrations is from one snapshot, so its difference from the gap at rest is noisy. A gap is at Γ. It passes over one filled level for every 20 anions, and up to as many empty ones that are spread over fewer than ten atoms. Our DFT code is version 0.2.0, and VASP is version 6.6.1, in our patched build r10. PET-MAD gives forces in two ways, as the gradient of its energy and by a quicker direct prediction, which needn't agree with it. This cell was quenched with the gradient, and the glasses in the method's own check against measurements with the direct forces. The optical permittivity is from r²SCAN in VASP.", "check_against_measurements": {"summary": "This method failed its check, against internal photoemission from one group on 12 channels and photoemission from seven groups on silicon. Between channels, a change in the insulator's conduction edge over the channel's valence edge was 0.68 eV off (root mean square), where 0.5 was allowed and predicting no change gives 0.70. A change of insulator was 0.69 eV off for electrons, against 0.64, and 0.87 for holes, against 0.92. Without silica, both were about twice as far off as predicting no change. Against internal photoemission, the conduction edges of insulators other than silica lay 0.5 eV too low on silicon, on average, and 0.5 eV too high on germanium. Barriers for holes were 0.7 eV too high on average, and Al₂O₃'s and HfO₂'s on silicon 0.9 to 2.3 eV too high. Nine of the alloy channels weren't compared, SiGe among them. The channel's gap, which the barrier for electrons subtracts, is unchecked, as are the density, the permittivity and the bonds.", "properties": {}}, "caveats": ["By our own rule, a cell is partly crystallised if its cations' strongest Bragg peak is over half a perfect crystal's. Glassy ones have 0.15 to 0.4 of it, and some lie between.", "The hybrid's gaps of these glasses can miss those of real films by about 2 eV either way. Silica's is 9.9 eV against a measured 8.9 (Afanas'ev and Stesmans, 2000)."], "quench_ps": 14.1, "partly_crystallised": false, "density_g_cm3": 3.436, "optical_permittivity_zz": 2.832, "gap_ev": {"r2scan": 3.999, "hse06": 5.146, "dielectric_dependent_pbe0": 6.967, "dielectric_dependent_pbe0_with_vibrations": 6.717}, "cations": {"Al": {"anions_around": 4.583, "median_bond_angstrom": 1.811}, "Ge": {"anions_around": 4.333, "median_bond_angstrom": 1.788}}, "largest_force_left_ev_angstrom": 0.023, "structure_from_learned_potential": {"lattice_angstrom": [[11.096, 0.0, 0.0], [0.0, 11.096, 0.0], [0.0, 0.0, 11.096]], "sites_fractional": [["O", 0.2253, 0.224, 0.6662], ["O", 0.3884, 0.5507, 0.019], ["O", 0.0437, 0.6152, 0.1824], ["O", 0.6003, 0.0892, 0.6956], ["Al", 0.1699, 0.3787, 0.6851], ["Al", 0.9882, 0.993, 0.796], ["Al", 0.5027, 0.9862, 0.6204], ["Al", 0.319, 0.4339, 0.4154], ["O", 0.2011, 0.9087, 0.3015], ["O", 0.4814, 0.469, 0.3982], ["O", 0.5143, 0.0055, 0.4699], ["Al", 0.4193, 0.2126, 0.2694], ["Ge", 0.5943, 0.997, 0.3384], ["O", 0.5304, 0.615, 0.2082], ["Al", 0.7374, 0.2993, 0.8529], ["Al", 0.6777, 0.6646, 0.5768], ["Al", 0.4607, 0.9137, 0.9927], ["O", 0.5757, 0.8561, 0.2547], ["O", 0.2478, 0.8064, 0.6074], ["Al", 0.6957, 0.7786, 0.3322], ["O", 0.0129, 0.9244, 0.4806], ["Al", 0.476, 0.6186, 0.4521], ["O", 0.2312, 0.1483, 0.8973], ["Al", 0.1095, 0.5079, 0.9387], ["O", 0.4463, 0.3524, 0.1975], ["O", 0.1149, 0.3757, 0.8469], ["Al", 0.8776, 0.1598, 0.9812], ["Ge", 0.8947, 0.6828, 0.1575], ["O", 0.988, 0.1378, 0.8584], ["O", 0.803, 0.4473, 0.8238], ["O", 0.7641, 0.1235, 0.8744], ["O", 0.037, 0.7265, 0.6955], ["O", 0.7954, 0.2975, 0.0114], ["Al", 0.8741, 0.7402, 0.6801], ["O", 0.0218, 0.398, 0.3203], ["O", 0.2622, 0.4736, 0.2677], ["O", 0.4711, 0.7567, 0.0418], ["O", 0.3837, 0.9286, 0.1422], ["O", 0.1793, 0.6556, 0.9186], ["Al", 0.7491, 0.4121, 0.1094], ["Al", 0.1102, 0.4758, 0.2222], ["Al", 0.8461, 0.4295, 0.6547], ["O", 0.5857, 0.2561, 0.8807], ["Ge", 0.3652, 0.8288, 0.7338], ["O", 0.8358, 0.5445, 0.0793], ["O", 0.3355, 0.86, 0.8933], ["O", 0.7422, 0.9319, 0.3818], ["O", 0.1878, 0.3815, 0.508], ["Al", 0.0988, 0.2355, 0.9243], ["O", 0.0101, 0.4026, 0.6337], ["Al", 0.5072, 0.3812, 0.9353], ["Al", 0.7635, 0.2993, 0.3711], ["Ge", 0.7014, 0.1762, 0.5974], ["O", 0.6485, 0.2344, 0.4625], ["O", 0.8519, 0.3719, 0.4867], ["O", 0.0048, 0.8225, 0.1915], ["O", 0.3684, 0.0035, 0.7058], ["O", 0.9188, 0.9099, 0.6797], ["Al", 0.8431, 0.9386, 0.5256], ["Al", 0.0904, 0.8656, 0.6213], ["O", 0.1285, 0.9855, 0.7211], ["Al", 0.5489, 0.4613, 0.2566], ["O", 0.3413, 0.2629, 0.3994], ["Al", 0.9857, 0.9153, 0.0621], ["O", 0.3941, 0.7432, 0.3742], ["O", 0.5316, 0.4809, 0.8194], ["O", 0.1632, 0.4407, 0.0726], ["O", 0.0041, 0.8734, 0.9042], ["Al", 0.5436, 0.6068, 0.0474], ["O", 0.6987, 0.4011, 0.2618], ["O", 0.27, 0.7238, 0.152], ["O", 0.5343, 0.5947, 0.6097], ["Al", 0.2266, 0.2133, 0.5038], ["Al", 0.6078, 0.0894, 0.8705], ["O", 0.2385, 0.0538, 0.4846], ["O", 0.3246, 0.5764, 0.5076], ["Al", 0.9662, 0.1605, 0.1933], ["O", 0.3039, 0.4544, 0.7168], ["O", 0.3787, 0.6763, 0.7952], ["O", 0.8122, 0.6904, 0.2862], ["O", 0.6234, 0.6799, 0.4307], ["O", 0.9754, 0.5916, 0.9057], ["Al", 0.0482, 0.7255, 0.8574], ["Al", 0.2674, 0.7177, 0.47], ["Ge", 0.2398, 0.999, 0.1711], ["Al", 0.2441, 0.0905, 0.7465], ["Al", 0.8116, 0.5813, 0.9101], ["Al", 0.3248, 0.4325, 0.1122], ["O", 0.771, 0.7978, 0.5701], ["O", 0.8978, 0.0461, 0.0916], ["O", 0.8525, 0.2099, 0.2821], ["Ge", 0.1401, 0.7522, 0.2429], ["Al", 0.7235, 0.8016, 0.94], ["O", 0.0629, 0.1943, 0.4735], ["O", 0.8408, 0.8004, 0.0537], ["Al", 0.3252, 0.6991, 0.9705], ["O", 0.5467, 0.1184, 0.2542], ["O", 0.1336, 0.7029, 0.3919], ["O", 0.8118, 0.7318, 0.8236], ["O", 0.4647, 0.072, 0.9526], ["O", 0.8209, 0.0867, 0.5628], ["Al", 0.4291, 0.7709, 0.2133], ["Ge", 0.0152, 0.3499, 0.4708], ["O", 0.3688, 0.325, 0.9886], ["O", 0.0169, 0.2372, 0.0601], ["O", 0.7525, 0.2943, 0.6892], ["Ge", 0.4296, 0.5435, 0.7222], ["O", 0.8083, 0.5867, 0.6279], ["O", 0.6191, 0.9216, 0.9249], ["Al", 0.3519, 0.1704, 0.998], ["Ge", 0.1094, 0.0277, 0.4022], ["O", 0.6029, 0.449, 0.0502], ["O", 0.6675, 0.6552, 0.9618], ["O", 0.3107, 0.149, 0.1558], ["O", 0.0931, 0.096, 0.2608], ["O", 0.1396, 0.9712, 0.0578], ["O", 0.5086, 0.8346, 0.6643]]}, "structure_after_r2scan": {"lattice_angstrom": [[11.01, 0.321, 0.122], [0.321, 11.208, 0.068], [0.122, 0.068, 10.887]], "sites_fractional": [["O", 0.2237, 0.236, 0.6672], ["O", 0.3952, 0.546, 0.0029], ["O", 0.0442, 0.5998, 0.1641], ["O", 0.607, 0.0822, 0.6922], ["Al", 0.1525, 0.3867, 0.6816], ["Al", 0.9586, 0.0091, 0.8136], ["Al", 0.5062, 0.9862, 0.6178], ["Al", 0.3114, 0.4106, 0.3884], ["O", 0.2332, 0.9118, 0.3233], ["O", 0.4566, 0.4763, 0.3991], ["O", 0.5186, 0.0024, 0.4631], ["Al", 0.4323, 0.2054, 0.2613], ["Ge", 0.6037, 0.9816, 0.3297], ["O", 0.536, 0.605, 0.1957], ["Al", 0.7479, 0.3075, 0.8496], ["Al", 0.6536, 0.6956, 0.602], ["Al", 0.4631, 0.9068, 0.9881], ["O", 0.5872, 0.8389, 0.2554], ["O", 0.2438, 0.8233, 0.6094], ["Al", 0.7097, 0.7643, 0.3402], ["O", 0.018, 0.9214, 0.485], ["Al", 0.4809, 0.6154, 0.4703], ["O", 0.2253, 0.1581, 0.899], ["Al", 0.1352, 0.5159, 0.8916], ["O", 0.4536, 0.3506, 0.1977], ["O", 0.0834, 0.3696, 0.8363], ["Al", 0.8587, 0.1354, 0.9963], ["Ge", 0.886, 0.6508, 0.1597], ["O", 0.983, 0.1483, 0.892], ["O", 0.7999, 0.4491, 0.8167], ["O", 0.7824, 0.0642, 0.883], ["O", 0.0334, 0.7412, 0.7011], ["O", 0.8001, 0.282, 0.0074], ["Al", 0.8703, 0.749, 0.6828], ["O", 0.0086, 0.4219, 0.3105], ["O", 0.2461, 0.447, 0.2432], ["O", 0.4741, 0.748, 0.0336], ["O", 0.4014, 0.9183, 0.1476], ["O", 0.1707, 0.6789, 0.9228], ["Al", 0.7423, 0.3994, 0.1028], ["Al", 0.0966, 0.4329, 0.1759], ["Al", 0.8361, 0.4481, 0.6488], ["O", 0.6083, 0.2406, 0.8748], ["Ge", 0.3637, 0.8334, 0.7328], ["O", 0.8339, 0.5232, 0.075], ["O", 0.3363, 0.8658, 0.8936], ["O", 0.754, 0.9178, 0.373], ["O", 0.203, 0.396, 0.5085], ["Al", 0.091, 0.251, 0.94], ["O", 0.001, 0.4329, 0.6182], ["Al", 0.5063, 0.3665, 0.9088], ["Al", 0.7541, 0.312, 0.3765], ["Ge", 0.6989, 0.1821, 0.5964], ["O", 0.635, 0.2612, 0.4736], ["O", 0.833, 0.3962, 0.485], ["O", 0.0271, 0.8235, 0.1935], ["O", 0.3669, 0.0045, 0.7035], ["O", 0.9096, 0.9287, 0.6844], ["Al", 0.8423, 0.9432, 0.5234], ["Al", 0.0812, 0.8815, 0.6396], ["O", 0.1111, 0.0011, 0.7381], ["Al", 0.5377, 0.4619, 0.2609], ["O", 0.3402, 0.2486, 0.3908], ["Al", 0.0239, 0.9317, 0.0785], ["O", 0.3974, 0.7272, 0.3752], ["O", 0.4706, 0.4258, 0.7679], ["O", 0.1804, 0.4474, 0.0319], ["O", 0.9943, 0.8887, 0.9258], ["Al", 0.5466, 0.597, 0.029], ["O", 0.6874, 0.4032, 0.2566], ["O", 0.2791, 0.7165, 0.1484], ["O", 0.539, 0.5916, 0.6252], ["Al", 0.2156, 0.2233, 0.503], ["Al", 0.6176, 0.0731, 0.867], ["O", 0.2229, 0.0644, 0.5116], ["O", 0.3328, 0.6014, 0.5564], ["Al", 0.982, 0.1791, 0.2126], ["O", 0.2351, 0.5007, 0.7519], ["O", 0.3799, 0.681, 0.7972], ["O", 0.8283, 0.6634, 0.3053], ["O", 0.6252, 0.6811, 0.4434], ["O", 0.983, 0.5857, 0.8963], ["Al", 0.0258, 0.7364, 0.8702], ["Al", 0.2669, 0.7263, 0.4748], ["Ge", 0.261, 0.9957, 0.1858], ["Al", 0.2326, 0.0967, 0.7441], ["Al", 0.8229, 0.5764, 0.904], ["Al", 0.3301, 0.4285, 0.0938], ["O", 0.7606, 0.8166, 0.5817], ["O", 0.9248, 0.0592, 0.1181], ["O", 0.8511, 0.2304, 0.2819], ["Ge", 0.139, 0.7137, 0.23], ["Al", 0.7249, 0.7914, 0.9512], ["O", 0.0554, 0.2287, 0.4721], ["O", 0.8194, 0.7731, 0.0793], ["Al", 0.3209, 0.7026, 0.9693], ["O", 0.5659, 0.1105, 0.2467], ["O", 0.1465, 0.6877, 0.3866], ["O", 0.8369, 0.7445, 0.8404], ["O", 0.4684, 0.0663, 0.9457], ["O", 0.8105, 0.0936, 0.5272], ["Al", 0.4403, 0.7582, 0.2119], ["Ge", 0.9994, 0.376, 0.4611], ["O", 0.3826, 0.3113, 0.9876], ["O", 0.0516, 0.2793, 0.1035], ["O", 0.7733, 0.2815, 0.6908], ["Ge", 0.3902, 0.5499, 0.7063], ["O", 0.7961, 0.609, 0.6447], ["O", 0.6185, 0.9086, 0.9231], ["Al", 0.3497, 0.1634, 0.9936], ["Ge", 0.1274, 0.0079, 0.4084], ["O", 0.6091, 0.4379, 0.0132], ["O", 0.6706, 0.6458, 0.9389], ["O", 0.3244, 0.1425, 0.1583], ["O", 0.1035, 0.0942, 0.2764], ["O", 0.1696, 0.9811, 0.0634], ["O", 0.5166, 0.831, 0.6603]]}, "run_times": ["r²SCAN and HSE06 on the channel's crystal in our DFT code (8 atoms): 44 s on 16 vCPUs (Intel Xeon).", "melt and quench of the insulator on the channel with PET-MAD, 10 runs (247 atoms): 576 to 3,037 s each on 16 vCPUs (AMD EPYC, Intel Xeon).", "r²SCAN relaxation of the stack in our DFT code, 10 runs (247 atoms): 176 to 418 s each on 16 vCPUs (AMD EPYC, Intel Xeon).", "melt, quench and vibrations of the glass with PET-MAD, on its energy's gradient, 6 runs (117 atoms): 3,536 to 3,741 s each on 4 vCPUs (AMD EPYC).", "r²SCAN relaxation of the glass in our DFT code, 6 runs (117 atoms): 115 to 601 s each on 16 vCPUs (AMD EPYC, Intel Xeon).", "levels of the glass in our DFT code, once with HSE06 and twice with dielectric-dependent PBE0, 6 runs (117 atoms): 158 to 299 s each on 16 vCPUs (AMD EPYC, Intel Xeon)."]}